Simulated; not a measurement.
{"formula": "Ni3OF5", "space_group": "P2_1", "property": "magnetic ground state among collinear orders", "method": {"name": "r²SCAN+U (U = 2.4 eV on Ni)", "program": "dft", "known_error": "On oxides and halides with a U in our tests, it told rightly whether a magnet has a net moment or is an antiferromagnet in 158 of 184, missed measured ordered moments by 0.3 μB on average, and gave an order to 10 of 11 that really have none. Its competing phases and elements may have used any of our builds. Put on one zero, their energies agreed within 0.13 meV per atom in nine of ten, but about one magnetic run in fifty ended in another state."}, "notes": ["The moments are spins alone, and a site's is that within a sphere whose radius is about 0.4 of its atom's shortest bond.", "A label such as Ni1 counts that element's sites, in the structure's order.", "In our tests on five chlorides and bromides, the gap in r²SCAN with a U was up to 1.5 eV too narrow. We have tested no fluoride, whose gap may be several eV too narrow."], "caution": "Some of these results are doubtful; see the notes after them.", "values": {"magnetic_order": "antiferromagnetic", "kind_of_order_is_decided_in_this_method": true, "net_moment_μB_per_formula_unit": 0.0, "site_moments_μB": {"Ni1": [1.78, -1.78], "Ni2": [1.78, -1.78], "Ni3": [1.79, -1.79], "O": [0.8, -0.8], "F1": [0.03, -0.03], "F2": [0.04, -0.04], "F3": [0.04, -0.04], "F5": [0.04, -0.04]}, "list_of_orders": [{"order": "the ground state's order (spins opposed in none of the Ni1–Ni2 pairs at 2.98 Å, all of the Ni1–Ni3 pairs at 3.10 Å, all of the Ni2–Ni3 pairs at 3.12 Å, none of the Ni1–Ni3 pairs at 3.51 Å, none at 3.62 Å, all of the Ni2–Ni2 pairs at 3.65 Å and all of the Ni1–Ni2 pairs at 3.67 Å)", "energy_meV_per_magnetic_atom": -15.8}, {"order": "spins opposed in none of the Ni1–Ni2 pairs at 2.98 Å, all of the Ni1–Ni3 pairs at 3.10 Å, none of the Ni2–Ni3 pairs at 3.12 Å, none of the Ni1–Ni3 pairs at 3.51 Å, all at 3.62 Å, all of the Ni2–Ni2 pairs at 3.65 Å and all of the Ni1–Ni2 pairs at 3.67 Å", "energy_meV_per_magnetic_atom": -15.5}, {"order": "spins opposed in none of the Ni1–Ni2 pairs at 2.98 Å, none of the Ni1–Ni3 pairs at 3.10 Å, none of the Ni2–Ni3 pairs at 3.12 Å, none of the Ni1–Ni3 pairs at 3.51 Å, all at 3.62 Å, all of the Ni2–Ni2 pairs at 3.65 Å and all of the Ni1–Ni2 pairs at 3.67 Å", "energy_meV_per_magnetic_atom": -14.0}, {"order": "parallel spins", "energy_meV_per_magnetic_atom": 0}, {"order": "spins opposed in all of the Ni1–Ni2 pairs at 2.98 Å, none of the Ni1–Ni3 pairs at 3.10 Å, all of the Ni2–Ni3 pairs at 3.12 Å, all of the Ni1–Ni3 pairs at 3.51 Å, all at 3.62 Å, all of the Ni2–Ni2 pairs at 3.65 Å and none of the Ni1–Ni2 pairs at 3.67 Å", "energy_meV_per_magnetic_atom": 17.9}]}, "structure": {"cell": {"a": 5.575, "b": 4.639, "c": 7.697, "beta": 93.9}, "sites": [["Ni", "2a", 0.0763, 0, 0.3307], ["Ni", "2a", 0.2518, 0.5015, 0.9914], ["Ni", "2a", 0.412, 0.9791, 0.6682], ["O", "2a", 0.2133, 0.6898, 0.7666], ["F", "2a", 0.0442, 0.7867, 0.1023], ["F", "2a", 0.1219, 0.1934, 0.5636], ["F", "2a", 0.2856, 0.2946, 0.2258], ["F", "2a", 0.3809, 0.7939, 0.4295], ["F", "2a", 0.453, 0.1913, 0.8975]], "relaxed_in": "r²SCAN+U (U = 2.4 eV on Ni)", "starting_structure": "a calculated one from the Alexandria database"}, "ground_state": {"method": "r²SCAN+U", "program": "dft", "energy_above_hull_meV_per_atom": 68}, "notes_on_the_results": {"notes": ["By their coarse meshes of k-points, the list's energies can be several meV off.", "Spins are parallel out to 2.98 Å, and opposed in all of the Ni1–Ni3 pairs at 3.10 Å and in all of the Ni2–Ni3 pairs at 3.12 Å.", "This is the lowest state found from 45 collinear starts. The list's distances and energies, per Ni, are from rougher runs with fewer k-points, on the structure relaxed from parallel spins. With the full k-points, and relaxed only where that promised a gain, this state lies 15.8 meV per Ni below parallel spins. Relaxing this order promised next to no gain, so its structure is the one to which the parallel start relaxed. The list leaves out further states, from −11.5 up."]}}